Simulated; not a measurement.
{"formula": "SrMoO4", "space_group": "P2_1/c", "property": "point defect", "of": {"defect": "N on O's site", "site": ["O", "4e", 0.3373, 0.6043, 0.0128]}, "method": {"name": "HSE06 supercell at one k-point, with the atoms held where r²SCAN left them after a search in PBEsol, and corrected for its size", "program": "VASP 6.6.1, with our DFT code for the band gap and the permittivities, and pydefect 0.10.1 for the correction", "known_error": "Only two deep acceptors' levels were checked, which were 0.06 and 0.13 eV deeper than measured; it binds localised holes less deeply than our study in r²SCAN, by up to 2 eV in the widest gaps."}, "notes": ["VASP then ran HSE06 on six of the defect's structures and on the perfect cell, with the atoms held. Those are the states that were stable in r²SCAN or might become so, and the hybrid hasn't tested any other charge. The valence-band top is the perfect cell's highest level, moved by r²SCAN's step from its k-point to the true top, and the gap of 5.7 eV is HSE06's by our DFT code.", "In such a compound of Mo, HSE06's gap may be too wide as well as too narrow, and the levels' depths err with it.", "The remaining notes are on the crystal's structure and ground state.", "In a wide-gap oxide of Ti, V, Nb, Ta, Mo or W, the gap in r²SCAN is typically 0 to 15% below the measured edge of absorption, by our tests."], "caution": "Some of these results are doubtful; see the notes after them.", "structure": {"cell": {"a": 7.088, "b": 7.521, "c": 8.726, "beta": 126.66}, "sites": [["Sr", "4e", 0.1727, 0.1522, 0.2731], ["Mo", "4e", 0.3152, 0.6653, 0.1965], ["O", "4e", 0.1239, 0.6498, 0.6116], ["O", "4e", 0.1845, 0.0025, 0.7486], ["O", "4e", 0.3373, 0.6043, 0.0128], ["O", "4e", 0.392, 0.2188, 0.113]], "relaxed_in": "r²SCAN", "starting_structure": "a guess, made by putting other elements into another crystal's structure, and relaxing or resizing it with learned potentials"}, "values": {"host_band_gap_eV": 5.74, "stable_charges": [3, 1, -1], "further_charges_may_be_stable": true, "transition_levels": [{"charges": "+3/+1", "above_valence_band_eV": 1.93, "below_conduction_band_eV": 3.81}, {"charges": "+1/-1", "above_valence_band_eV": 2.51, "below_conduction_band_eV": 3.23}]}, "ground_state": {"method": "r²SCAN", "program": "our DFT code", "energy_above_hull_meV_per_atom": 53, "magnetic_order": "none"}, "notes_on_the_results": {"notes": ["Charges from +3 to −1 were calculated, in a supercell of 72 atoms whose images lie 10.3 Å apart. There, at one mean-value k-point, away from Γ, VASP relaxed 17 defect structures with PBEsol, and then, with r²SCAN, the best at each charge that the defect held. A relaxation stops, often at its first step in the second functional, once it is predicted to gain under 4 meV more in the first or 8 meV in the second, and that gain is counted. One that runs out of steps may have up to 50 meV left. The size correction (after Kumagai and Oba) uses a static permittivity of 7.6 to 11.5 by axis. Of three sites it is on the one that is lowest at a charge of −1, by 0.06 and 0.21 eV in PBEsol. Its other charges were started only there, and on another site its levels may differ. Of the four sites that O has, only three were calculated.", "As the Fermi level rises through the gap, the defect's charge goes from +3 to +1, then −1. (+3/+1) lies 1.93 eV above the valence-band top and 3.81 eV below the conduction-band bottom. It takes more than one electron at once, but there the charge +2 lies 0.02 eV higher, so near that a negative U isn't shown. (+1/−1) lies 2.51 eV above the valence-band top and 3.23 eV below the conduction-band bottom. It takes more than one electron at once (negative U), and there the charge 0 lies 0.22 eV higher.", "Counting from the valence-band top, the study from r²SCAN's energies, in the same gap, has (+3/+2) at 1.75 eV; (+2/+1) at 1.84 eV; (+1/0) unsettled at 2.28 eV; (0/−1) at 2.58 eV. That study's energy at a charge of 0 isn't plain r²SCAN's, whose self-interaction tends to spread a carrier. The trapped hole's energy is taken from its orbital, as calculated in the same structure without that carrier.", "At a charge of −1, it has 1 Mo at 1.74 Å and 1 Sr at 2.58 Å, where O had 1 Mo at 1.76 Å and 1 Sr at 2.56 Å. At a charge of +1, it has 1 O at 1.45 Å, 1 Mo at 1.87 Å and 1 Sr at 2.60 Å, where O had 1 Mo at 1.76 Å and 1 Sr at 2.56 Å, and lies 0.9 Å off the site, and 2 O atoms have moved 0.5 to 0.7 Å towards the defect's site. At a charge of +3, it has 2 O at 1.40 to 1.48 Å, where O had 1 Mo at 1.76 Å and 1 Sr at 2.56 Å (of which 1 Sr is now 2.90 Å away and 1 Mo is now 2.08 Å away), and lies 1.0 Å off the site, and 2 O atoms have moved 0.9 to 1.0 Å towards the defect's site.", "At a charge of +2, HSE06 leaves a force of 1.2 eV/Å, net of any in the perfect cell, on an atom of a localised state that misses being stable by 0.02 eV, so that state might gain up to some tenths of an eV by relaxing. With self-interaction taken out, the study in r²SCAN traps a hole 2.58 eV from the valence-band top, at a charge of 0. Methods can differ by half an eV or more on such a carrier, even on one structure.", "At a charge of +3 at least one starting structure didn't settle, or rearranged the whole cell, and is left out.", "No charge more positive than +3 was calculated, though it may reach one, so a level may be missing. Only the nearest neighbours are listed, so longer bonds may be left out.", "The remaining notes are on the crystal's structure and ground state.", "The crystal lies 53 meV per atom above another structure of this formula, one from the Materials Project in space group I4_1/a."]}, "run_times": {"this_property": ["Our DFT code, r²SCAN single point (24 atoms, 30 k-points): 12 s on 4 vCPUs (AMD EPYC).", "Our DFT code, HSE06 single point with band energies (24 atoms, 20 k-points, bands at 5 k-points): 2.6 min on 16 vCPUs (AMD EPYC).", "Our DFT code, r²SCAN single point with band energies (24 atoms, 48 k-points, bands at 4 k-points): 15 s on 4 vCPUs (AMD EPYC).", "Our DFT code, r²SCAN DFPT Γ-point phonons, permittivity and Born charges with their ground state (24 atoms, 30 k-points, further k-points of its own for the field's response): 71 s on 16 vCPUs (AMD EPYC).", "pydefect, finite-size charge corrections, 31 runs: 2 to 4 s each on 4 vCPUs, summing to 78 s.", "Its runs, timed or not, include those on the perfect crystal, and the semilocal search for the defect's structures."]}}